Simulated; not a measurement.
{"formula": "Zr2Zn2In", "space_group": "Cmmm", "property": "relaxed structure and formation energy", "method": {"name": "r²SCAN", "program": "dft", "known_error": "On alloys and other crystals with few anions or none in our tests, it missed measured formation enthalpies by 0.05 eV per atom and volumes by 1.5% on average. Its competing phases and elements may have used one too. Put on one zero, their energies agreed within 0.13 meV per atom in nine of ten, but about one magnetic run in fifty ended in another state."}, "notes": ["A learned potential took the relaxation's first steps, and DFT finished it. No distortion of lower symmetry was looked for, except any that an order of spins or orbitals brings, so the crystal may be unstable against one.", "The hull is built from a list of measured and predicted phases of these elements, in the same method. Most of those were relaxed by a learned potential and then loosely by DFT, which in a few left the potential's cell as it was.", "In our tests the cohesive energies of 22 transition metals missed by 0.4 eV per atom on average, and a compound carries its elements' errors in proportion.", "The states at the Fermi level are averaged over about 0.1 eV.", "The formation energy is relative to ω-Zr (lower in r²SCAN than its usual form), hcp Zn and tetragonal In.", "Our list of phases has no other structure of this formula, so none was compared."], "values": {"formation_energy_eV_per_atom": -0.413, "energy_above_hull_meV_per_atom": 0, "cohesive_energy_eV_per_atom": 3.76, "band_gap_eV": 0.0, "states_at_fermi_level_per_eV_per_atom": 0.45, "unenhanced_sommerfeld_coefficient_mJ_per_K2_per_mol_of_atoms": 1.05, "density_g_per_cm3": 7.53, "volume_Å3_per_atom": 18.88, "magnetic_order": "none", "dimensions_of_bonding": 3, "is_polar": false, "nearest_neighbours_Å": {"Zn–Zn": 2.5, "Zn–In": 2.75, "Zr–Zn": 2.87}, "neighbours": {"Zr": "6 Zn (2 at 2.87 and 4 at 2.89 Å), 4 In at 3.16 Å and 3 Zr (2 at 3.24 and 1 at 3.34 Å)", "Zn": "4 Zn (2 at 2.50 and 2 at 3.24 Å), 1 In at 2.75 Å and 6 Zr (2 at 2.87 and 4 at 2.89 Å)", "In": "2 Zn at 2.75 Å (180° apart), 8 Zr at 3.16 Å and 2 In at 3.24 Å [cuboctahedron]"}, "lowest_mixture_of_other_formulas": [{"formula": "ZrZn2", "space_group": "Fd-3m", "share_of_atoms": 0.6, "formation_energy_eV_per_atom": -0.374, "structure_is_from": "the Materials Project"}, {"formula": "ZrIn", "space_group": "P4/mmm", "share_of_atoms": 0.4, "formation_energy_eV_per_atom": -0.434, "structure_is_from": "the Materials Project"}], "energy_above_that_mixture_meV_per_atom": -15}, "structure": {"cell": {"a": 4.283, "b": 13.59, "c": 3.243}, "sites": [["Zr", "4i", 0, 0.1231, 0], ["Zn", "4j", 0, 0.2976, 0.5], ["In", "2c", 0.5, 0, 0.5]], "relaxed_in": "r²SCAN", "before_relaxation": {"source": "a calculated one from the Open Quantum Materials Database", "space_group": "Cmmm", "cell": {"a": 4.326, "b": 13.693, "c": 3.233}, "sites": [["Zr", "4i", 0, 0.1213, 0], ["Zn", "4j", 0, 0.2974, 0.5], ["In", "2c", 0.5, 0, 0.5]]}}, "notes_on_the_results": {"notes": ["The relaxed crystal is itself among the listed phases, one from OQMD.", "No lower state came from starting with parallel spins."]}, "run_times": {"relaxation_and_ground_state": ["The learned potential PET-MAD, first guess at the structure, which DFT may not use (5 atoms): 10 s on 4 vCPUs (AMD EPYC).", "r²SCAN single point, 5 runs (5 atoms): from 8 s (96 k-points, spin-polarised) to 15 s (936 k-points) on 4 vCPUs (AMD EPYC), summing to 55 s.", "r²SCAN relaxation (5 atoms, 384 k-points, 5 steps): 18 s on 4 vCPUs (AMD EPYC).", "r²SCAN single point with band energies (5 atoms, 432 k-points, bands at 382 k-points): 19 s on 4 vCPUs (AMD EPYC).", "Together these used 6.8 vCPU-minutes."]}}